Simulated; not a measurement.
{"formula": "Co2AuTe4", "space_group": "Fd-3m", "property": "optical response and colour of a metal", "method": {"name": "r²SCAN", "program": "dft", "known_error": "In our tests on 21 metals, its reflectance near 633 nm missed the measured one by 4 percentage points in the median, but by 19 to 28 in copper, TiN and AuAl₂, and in an earlier test by 38 in VN."}, "notes": ["The spectrum is that of independent particles, without local fields or spin–orbit coupling. The free electrons' damping isn't calculated, but taken as 0.1 eV. The transitions between bands are smeared by 0.1 eV, and their lifetimes, which would smooth peaks and dips, are left out.", "A reflectance is a flat surface's at normal incidence, and the colour is that of its mirror reflection in daylight. They and ε are means over polarisations. The film is free-standing and has that mean ε, and the sunlight is AM1.5G. The sphere is far smaller than the wavelength, and a value for a range is a mean over photon energy. The dip is the lowest clear local minimum from 390 to 750 nm, and its place is only rough.", "The lowest plasmon is taken as the first energy at which ε₁ rises through zero with an ε₂ under 2, or under 5 if that zero is sharp. The strongest peak of energy loss can lie far higher. Over 8 eV ε₁ often grazes zero, so the plasmon can be many eV wide, and another zero could have counted. Its energy hasn't been tested against measurement."], "values": {"unscreened_plasma_energy_of_free_electrons_eV": 3.1, "lowest_plasmon_eV": 17.74, "interband_onset_eV": 0.49, "reflectance_percent": {"450 nm": 42, "550 nm": 44, "633 nm": 48, "650 nm": 50}, "permittivity_at_633_nm": {"ε1": 2.0, "ε2": 16}, "dip_in_reflectance": {"wavelength_nm": 560, "reflectance_percent": 43}, "interband_ε2": {"0.5 eV": 1.2, "0.75 eV": 23, "1 eV": 28, "1.25 eV": 17, "1.5 eV": 17, "2 eV": 15, "3 eV": 12, "5 eV": 7.3}, "colour_CIELAB": {"L*": 73, "a*": 0, "b*": 1, "C*": 1}, "sunlight_absorbed_by_an_opaque_piece_percent": 52, "daylight_through_a_10_nm_film_percent": 30, "absorption_of_a_small_sphere_in_water_um2_per_um3": {"400 to 700 nm": 16, "700 to 1350 nm": 5.7}, "mean_interband_ε2_from_800_to_2500_nm": 20}, "structure": {"origin_choice": 2, "cell": {"a": 10.913}, "sites": [["Co", "16c", 0, 0, 0], ["Au", "8b", 0.375, 0.375, 0.375], ["Te", "32e", 0.2336, 0.2336, 0.2336]], "relaxed_in": "r²SCAN", "starting_structure": "a calculated one from the Alexandria database"}, "ground_state": {"method": "r²SCAN", "program": "dft", "energy_above_hull_meV_per_atom": 0, "magnetic_order": "none"}, "notes_on_the_results": {"notes": ["The mean ε₁ first rises through zero at 0.51 eV, but with an ε₂ of 8.3 that is too damped to count as a plasmon. The lowest zero that is sharp, or has little loss, is the plasmon at 17.74 eV.", "Up to 8 eV, the mean ε₂ of the transitions between bands has local peaks of 43 at 0.9 eV, 20 at 1.7 eV and 8.4 at 5.8 eV. It first reaches 1 at 0.49 eV. A clear window, in which it stays under 1 just above the plasmon, is looked for only where the plasmon lies under 5 eV.", "The absorption of a small sphere of it in water has no strong, clear peak between 0.5 and 5 eV, but rises to 51 μm² per μm³ by 5 eV. The sphere's plasmon needs ε₁ near −3.5 and a small ε₂."]}, "run_times": {"this_property": ["r²SCAN single point with independent-particle optics (14 atoms, 6×6×6 k-mesh, 229 bands, k·p interpolation between the k-points): 1.8 min on 4 vCPUs (AMD EPYC)."]}}